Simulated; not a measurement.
{"formula": "KAgS", "space_group": "Pnma", "property": "spin–orbit splittings at the band edges", "method": {"name": "r²SCAN with spin–orbit coupling", "program": "dft", "known_error": "In our tests on 11 semiconductors with no atom heavier than tellurium, r²SCAN's split-off energies were typically 5% under the measured ones (in Carrier and Wei, arXiv:cond-mat/0403409), while its gaps are usually too narrow, and its spin splittings have had only one test against measurement (Sakano et al., arXiv:1205.3005)."}, "notes": ["The bands, and so the gap, were made self-consistent with spin–orbit coupling, with no atom moved.", "The crystal has an inversion, which with time reversal keeps every level twofold, so no band's spins are split.", "Coordinates of k are in the reciprocal axes of the conventional cell.", "The remaining notes are on the crystal's structure and ground state.", "r²SCAN+rVV10 puts Cu's and Ag's filled d levels too high, so such a compound's gap is typically 0.6 to 1.1 eV too narrow, and can close."], "structure": {"cell": {"a": 10.48, "b": 5.728, "c": 6.09}, "sites": [["K", "4c", 0.1541, 0.25, 0.468], ["Ag", "4a", 0, 0, 0], ["S", "4c", 0.3991, 0.25, 0.7567]], "relaxed_in": "r²SCAN+rVV10", "starting_structure": "a calculated one, made by putting other elements into a structure from the Materials Project or the Crystallography Open Database and relaxing it with the learned potential PET-OMat"}, "values": {"r²SCAN_gap_without_the_coupling_eV": 2.57, "r²SCAN_gap_with_the_coupling_eV": 2.56, "valence_top_at": "near k = (0, 0, 0.42)", "conduction_bottom_at": "near k = (0.08, 0, 0)", "valence_spin_splitting_meV": 0, "valence_spin_splitting_coefficient_α_eV_Å": 0, "conduction_spin_splitting_meV": 0, "conduction_spin_splitting_coefficient_α_eV_Å": 0}, "ground_state": {"method": "r²SCAN+rVV10", "program": "dft", "energy_above_hull_meV_per_atom": 18, "magnetic_order": "none"}, "notes_on_the_results": {"notes": ["Without the coupling, neither edge is a threefold level that lies clear of the other bands, so no split-off energy is given.", "The remaining notes are on the crystal's structure and ground state.", "The crystal lies 18 meV per atom above another structure of this formula, one from our own calculations in space group P6_3/mmc."]}, "run_times": {"this_property": ["r²SCAN single point, 2 runs (12 atoms): 6 s (36 k-points) and 10 s (108 k-points) on 4 vCPUs (AMD EPYC).", "r²SCAN single point with band energies (12 atoms, 36 k-points, bands at 67 k-points): 35 s on 16 vCPUs (Intel Xeon).", "r²SCAN single point with band energies, 2 runs (12 atoms, 36 k-points): 6 s (bands at 7 k-points) and 7 s (bands at 15 k-points) on 4 vCPUs (AMD EPYC).", "r²SCAN+SOC single point with band energies (12 atoms, 36 k-points, with a search for the band edges over many further k-points): 7 s on 16 vCPUs (AMD EPYC).", "Together these used 13 vCPU-minutes."]}}